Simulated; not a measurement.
{"material": "amorphous B₀.₈Sc₀.₂O₁.₅ on 4H-SiC", "family": "amorphous insulators on GaN and silicon carbide", "design": {"channel": "4H-SiC", "host": "B", "guest": "Sc", "share": 0.2, "nitrogen": 0}, "what": "one periodic stack of amorphous B₀.₈Sc₀.₂O₁.₅ and 4H-SiC(0001), with two interfaces", "formula": "Sc9B37C120H24O81Si120", "method": "Quenched from the melt with the learned potential PET-MAD, and partly relaxed in r²SCAN with the channel's inner planes held. The barriers use this stack's line-up, HSE06 edges for the channel, and dielectric-dependent PBE0 edges for the vibrating glass. The channel is two mirrored halves, whose backs are capped with hydrogen and face each other across a gap.", "check_against_measurements": {"summary": "Barriers for holes were compared with 18 photoemission values from three groups, mostly of simple oxides on GaN. A change of insulator within one group's values was 0.63 eV off, against 1.03 eV for predicting no change, but among the metal oxides alone it was hardly better than predicting no change. Barriers for electrons failed the same check (1.6 eV off, no better than no change), and oxynitrides, the interface's own dipole and the other properties are unchecked.", "properties": {"barrier for holes": {"bar": "missed, with an error in a change of 0.63 eV, where 0.5 was allowed and predicting no change gives 1.03", "least_change_taken_as_resolved": "0.65 eV"}}, "failed": {"barrier for electrons": "an error in a change of 1.63 eV, against a bar of 0.50 and 1.60 for predicting no change"}}, "known_limit": "Against 12 measured cases on GaN and SiC, ten of this method's conduction edges were within about 0.8 eV, as often high as low. MgO's was about 3 eV too low, and that of an oxide of Al and Ti 1.5 eV too high. So a change in the barrier for electrons between insulators was no better than predicting none.", "caveats": ["By our own rule, a cell is partly crystallised if its cations' strongest Bragg peak is over half a perfect crystal's. Glassy ones have 0.15 to 0.4 of it, and some lie between.", "The hybrid's gaps of these glasses can miss those of real films by about 2 eV either way. Silica's is 9.9 eV against a measured 8.9 (Afanas'ev and Stesmans, 2000), and MgO's barriers on GaN are 2.3 eV for holes and 0.1 for electrons, against a measured 1.2 and 2.8 (Supardan and colleagues, 2019)."], "quench_ps": 13.8, "partly_crystallised": false, "strongest_bragg_peak_of_the_cations": 0.186, "barriers_ev": {"electrons": 2.411, "holes": 3.238}, "r2scan_gap_at_one_k_point_ev": 1.779, "largest_force_left_ev_angstrom": 0.726, "structure_from_learned_potential": {"lattice_angstrom": [[9.228, 5.328, 0.0], [-9.228, 5.328, 0.0], [0.0, 0.0, 45.673]], "sites_fractional": [["Si", 0.0004, 0.5024, 0.6009], ["Si", 0.1675, 0.8322, 0.6011], ["Si", 0.0021, 0.0016, 0.5979], ["Si", 0.1658, 0.3354, 0.5991], ["Si", 0.3342, 0.6682, 0.601], ["Si", 0.3255, 0.1622, 0.5999], ["Si", 0.4969, 0.4985, 0.6004], ["Si", 0.6649, 0.8338, 0.6005], ["Si", 0.4987, 0.9996, 0.6002], ["Si", 0.6682, 0.3303, 0.6002], ["Si", 0.8348, 0.6684, 0.6014], ["Si", 0.8299, 0.1695, 0.5993], ["C", 0.1675, 0.6669, 0.5865], ["C", 0.3318, 0.9994, 0.5866], ["C", 0.1651, 0.1687, 0.585], ["C", 0.3331, 0.5011, 0.5862], ["C", 0.5005, 0.8337, 0.5861], ["C", 0.4982, 0.3306, 0.5881], ["C", 0.6664, 0.6666, 0.5874], ["C", 0.833, 0.0011, 0.5871], ["C", 0.6639, 0.1651, 0.5851], ["C", 0.8321, 0.5011, 0.587], ["C", 0.0005, 0.8333, 0.5863], ["C", 0.9987, 0.3348, 0.5864], ["Si", 0.167, 0.6668, 0.5453], ["Si", 0.333, 0.9996, 0.5452], ["Si", 0.1665, 0.1671, 0.5443], ["Si", 0.3333, 0.5006, 0.545], ["Si", 0.5, 0.8333, 0.5451], ["Si", 0.4997, 0.3326, 0.5455], ["Si", 0.6666, 0.6666, 0.5455], ["Si", 0.8328, 0.0001, 0.545], ["Si", 0.6659, 0.1663, 0.5445], ["Si", 0.8332, 0.5005, 0.5454], ["Si", 0.0002, 0.8327, 0.545], ["Si", 0.9998, 0.334, 0.545], ["C", 0.1667, 0.5, 0.5312], ["C", 0.3333, 0.8333, 0.5312], ["C", 0.1667, 1.0, 0.5312], ["C", 0.3333, 0.3333, 0.5312], ["C", 0.5, 0.6667, 0.5312], ["C", 0.5, 0.1667, 0.5312], ["C", 0.6667, 0.5, 0.5312], ["C", 0.8333, 0.8333, 0.5312], ["C", 0.6667, 1.0, 0.5312], ["C", 0.8333, 0.3333, 0.5312], ["C", 0.0, 0.6667, 0.5312], ["C", 0.0, 0.1667, 0.5312], ["Si", 0.1667, 0.5, 0.4898], ["Si", 0.3333, 0.8333, 0.4898], ["Si", 0.1667, 1.0, 0.4898], ["Si", 0.3333, 0.3333, 0.4898], ["Si", 0.5, 0.6667, 0.4898], ["Si", 0.5, 0.1667, 0.4898], ["Si", 0.6667, 0.5, 0.4898], ["Si", 0.8333, 0.8333, 0.4898], ["Si", 0.6667, 1.0, 0.4898], ["Si", 0.8333, 0.3333, 0.4898], ["Si", 0.0, 0.6667, 0.4898], ["Si", 0.0, 0.1667, 0.4898], ["C", 0.1667, 0.6667, 0.4759], ["C", 0.3333, 0.0, 0.4759], ["C", 0.1667, 0.1667, 0.4759], ["C", 0.3333, 0.5, 0.4759], ["C", 0.5, 0.8333, 0.4759], ["C", 0.5, 0.3333, 0.4759], ["C", 0.6667, 0.6667, 0.4759], ["C", 0.8333, 0.0, 0.4759], ["C", 0.6667, 0.1667, 0.4759], ["C", 0.8333, 0.5, 0.4759], ["C", 0.0, 0.8333, 0.4759], ["C", 0.0, 0.3333, 0.4759], ["Si", 0.1667, 0.6667, 0.4346], ["Si", 0.3333, 0.0, 0.4346], ["Si", 0.1667, 0.1667, 0.4346], ["Si", 0.3333, 0.5, 0.4346], ["Si", 0.5, 0.8333, 0.4346], ["Si", 0.5, 0.3333, 0.4346], ["Si", 0.6667, 0.6667, 0.4346], ["Si", 0.8333, 0.0, 0.4346], ["Si", 0.6667, 0.1667, 0.4346], ["Si", 0.8333, 0.5, 0.4346], ["Si", 0.0, 0.8333, 0.4346], ["Si", 0.0, 0.3333, 0.4346], ["C", 1.0, 0.5, 0.421], ["C", 0.1667, 0.8333, 0.421], ["C", 0.0, 0.0, 0.421], ["C", 0.1667, 0.3333, 0.421], ["C", 0.3333, 0.6667, 0.421], ["C", 0.3333, 0.1667, 0.421], ["C", 0.5, 0.5, 0.421], ["C", 0.6667, 0.8333, 0.421], ["C", 0.5, 1.0, 0.421], ["C", 0.6667, 0.3333, 0.421], ["C", 0.8333, 0.6667, 0.421], ["C", 0.8333, 0.1667, 0.421], ["Si", 1.0, 0.5, 0.3795], ["Si", 0.1667, 0.8333, 0.3795], ["Si", 0.0, 0.0, 0.3795], ["Si", 0.1667, 0.3333, 0.3795], ["Si", 0.3333, 0.6667, 0.3795], ["Si", 0.3333, 0.1667, 0.3795], ["Si", 0.5, 0.5, 0.3795], ["Si", 0.6667, 0.8333, 0.3795], ["Si", 0.5, 1.0, 0.3795], ["Si", 0.6667, 0.3333, 0.3795], ["Si", 0.8333, 0.6667, 0.3795], ["Si", 0.8333, 0.1667, 0.3795], ["C", 0.1667, 0.6667, 0.3657], ["C", 0.3333, 0.0, 0.3657], ["C", 0.1667, 0.1667, 0.3657], ["C", 0.3333, 0.5, 0.3657], ["C", 0.5, 0.8333, 0.3657], ["C", 0.5, 0.3333, 0.3657], ["C", 0.6667, 0.6667, 0.3657], ["C", 0.8333, 0.0, 0.3657], ["C", 0.6667, 0.1667, 0.3657], ["C", 0.8333, 0.5, 0.3657], ["C", 0.0, 0.8333, 0.3657], ["C", 0.0, 0.3333, 0.3657], ["H", 0.1667, 0.6667, 0.3423], ["H", 0.3333, 0.0, 0.3423], ["H", 0.1667, 0.1667, 0.3423], ["H", 0.3333, 0.5, 0.3423], ["H", 0.5, 0.8333, 0.3423], ["H", 0.5, 0.3333, 0.3423], ["H", 0.6667, 0.6667, 0.3423], ["H", 0.8333, 0.0, 0.3423], ["H", 0.6667, 0.1667, 0.3423], ["H", 0.8333, 0.5, 0.3423], ["H", 0.0, 0.8333, 0.3423], ["H", 0.0, 0.3333, 0.3423], ["Si", 0.0004, 0.5025, 0.9992], ["Si", 0.1683, 0.8368, 0.0007], ["Si", 0.9928, 0.0024, 0.0001], ["Si", 0.1667, 0.3317, 0.0002], ["Si", 0.3353, 0.6714, 0.999], ["Si", 0.3249, 0.1691, 0.9992], ["Si", 0.5004, 0.5026, 0.0072], ["Si", 0.6636, 0.8378, 0.9997], ["Si", 0.4949, 0.9995, 0.0013], ["Si", 0.6704, 0.3369, 0.9981], ["Si", 0.8341, 0.6661, 0.9981], ["Si", 0.8341, 0.1651, 0.0001], ["C", 0.168, 0.6691, 0.0136], ["C", 0.332, 0.0065, 0.0141], ["C", 0.1621, 0.1658, 0.0146], ["C", 0.3322, 0.5017, 0.0135], ["C", 0.4983, 0.8352, 0.0147], ["C", 0.4984, 0.333, 0.0124], ["C", 0.6676, 0.6701, 0.0131], ["C", 0.8293, 0.999, 0.0152], ["C", 0.6659, 0.1674, 0.0124], ["C", 0.833, 0.5013, 0.0141], ["C", 0.9992, 0.8359, 0.0123], ["C", 0.0012, 0.3345, 0.0131], ["Si", 0.1668, 0.6672, 0.0548], ["Si", 0.3327, 0.0012, 0.0553], ["Si", 0.1652, 0.1657, 0.0554], ["Si", 0.3325, 0.5005, 0.0557], ["Si", 0.4997, 0.8341, 0.0553], ["Si", 0.4999, 0.3325, 0.0553], ["Si", 0.6677, 0.6678, 0.0555], ["Si", 0.8326, 0.0, 0.0555], ["Si", 0.6672, 0.167, 0.0545], ["Si", 0.8337, 0.5003, 0.0547], ["Si", 0.9999, 0.8335, 0.0545], ["Si", 0.9999, 0.3333, 0.0547], ["C", 0.1667, 0.5, 0.0688], ["C", 0.3333, 0.8333, 0.0688], ["C", 0.1667, 1.0, 0.0688], ["C", 0.3333, 0.3333, 0.0688], ["C", 0.5, 0.6667, 0.0688], ["C", 0.5, 0.1667, 0.0688], ["C", 0.6667, 0.5, 0.0688], ["C", 0.8333, 0.8333, 0.0688], ["C", 0.6667, 1.0, 0.0688], ["C", 0.8333, 0.3333, 0.0688], ["C", 0.0, 0.6667, 0.0688], ["C", 0.0, 0.1667, 0.0688], ["Si", 0.1667, 0.5, 0.1103], ["Si", 0.3333, 0.8333, 0.1103], ["Si", 0.1667, 1.0, 0.1103], ["Si", 0.3333, 0.3333, 0.1103], ["Si", 0.5, 0.6667, 0.1103], ["Si", 0.5, 0.1667, 0.1103], ["Si", 0.6667, 0.5, 0.1103], ["Si", 0.8333, 0.8333, 0.1103], ["Si", 0.6667, 1.0, 0.1103], ["Si", 0.8333, 0.3333, 0.1103], ["Si", 0.0, 0.6667, 0.1103], ["Si", 0.0, 0.1667, 0.1103], ["C", 0.1667, 0.6667, 0.1241], ["C", 0.3333, 0.0, 0.1241], ["C", 0.1667, 0.1667, 0.1241], ["C", 0.3333, 0.5, 0.1241], ["C", 0.5, 0.8333, 0.1241], ["C", 0.5, 0.3333, 0.1241], ["C", 0.6667, 0.6667, 0.1241], ["C", 0.8333, 0.0, 0.1241], ["C", 0.6667, 0.1667, 0.1241], ["C", 0.8333, 0.5, 0.1241], ["C", 0.0, 0.8333, 0.1241], ["C", 0.0, 0.3333, 0.1241], ["Si", 0.1667, 0.6667, 0.1654], ["Si", 0.3333, 0.0, 0.1654], ["Si", 0.1667, 0.1667, 0.1654], ["Si", 0.3333, 0.5, 0.1654], ["Si", 0.5, 0.8333, 0.1654], ["Si", 0.5, 0.3333, 0.1654], ["Si", 0.6667, 0.6667, 0.1654], ["Si", 0.8333, 0.0, 0.1654], ["Si", 0.6667, 0.1667, 0.1654], ["Si", 0.8333, 0.5, 0.1654], ["Si", 0.0, 0.8333, 0.1654], ["Si", 0.0, 0.3333, 0.1654], ["C", 1.0, 0.5, 0.179], ["C", 0.1667, 0.8333, 0.179], ["C", 0.0, 0.0, 0.179], ["C", 0.1667, 0.3333, 0.179], ["C", 0.3333, 0.6667, 0.179], ["C", 0.3333, 0.1667, 0.179], ["C", 0.5, 0.5, 0.179], ["C", 0.6667, 0.8333, 0.179], ["C", 0.5, 1.0, 0.179], ["C", 0.6667, 0.3333, 0.179], ["C", 0.8333, 0.6667, 0.179], ["C", 0.8333, 0.1667, 0.179], ["Si", 1.0, 0.5, 0.2205], ["Si", 0.1667, 0.8333, 0.2205], ["Si", 0.0, 0.0, 0.2205], ["Si", 0.1667, 0.3333, 0.2205], ["Si", 0.3333, 0.6667, 0.2205], ["Si", 0.3333, 0.1667, 0.2205], ["Si", 0.5, 0.5, 0.2205], ["Si", 0.6667, 0.8333, 0.2205], ["Si", 0.5, 1.0, 0.2205], ["Si", 0.6667, 0.3333, 0.2205], ["Si", 0.8333, 0.6667, 0.2205], ["Si", 0.8333, 0.1667, 0.2205], ["C", 0.1667, 0.6667, 0.2343], ["C", 0.3333, 0.0, 0.2343], ["C", 0.1667, 0.1667, 0.2343], ["C", 0.3333, 0.5, 0.2343], ["C", 0.5, 0.8333, 0.2343], ["C", 0.5, 0.3333, 0.2343], ["C", 0.6667, 0.6667, 0.2343], ["C", 0.8333, 0.0, 0.2343], ["C", 0.6667, 0.1667, 0.2343], ["C", 0.8333, 0.5, 0.2343], ["C", 0.0, 0.8333, 0.2343], ["C", 0.0, 0.3333, 0.2343], ["H", 0.1667, 0.6667, 0.2577], ["H", 0.3333, 0.0, 0.2577], ["H", 0.1667, 0.1667, 0.2577], ["H", 0.3333, 0.5, 0.2577], ["H", 0.5, 0.8333, 0.2577], ["H", 0.5, 0.3333, 0.2577], ["H", 0.6667, 0.6667, 0.2577], ["H", 0.8333, 0.0, 0.2577], ["H", 0.6667, 0.1667, 0.2577], ["H", 0.8333, 0.5, 0.2577], ["H", 0.0, 0.8333, 0.2577], ["H", 0.0, 0.3333, 0.2577], ["O", 0.1668, 0.3317, 0.6346], ["O", 0.8622, 0.4681, 0.7277], ["O", 0.857, 0.6737, 0.8042], ["O", 0.1541, 0.6659, 0.8295], ["O", 0.8089, 0.0481, 0.806], ["B", 0.7399, 0.2393, 0.6492], ["O", 0.7274, 0.2213, 0.6786], ["O", 0.1068, 0.2868, 0.7276], ["O", 0.6537, 0.9754, 0.6906], ["O", 0.2034, 0.2267, 0.9198], ["O", 0.1313, 0.3207, 0.879], ["B", 0.8653, 0.8878, 0.8693], ["O", 0.0159, 0.0071, 0.6349], ["O", 0.9699, 0.9035, 0.8885], ["B", 0.6666, 0.3053, 0.7796], ["O", 0.8768, 0.1612, 0.7073], ["B", 0.1552, 0.0897, 0.6495], ["B", 0.8137, 0.0596, 0.7732], ["B", 0.9376, 0.0381, 0.8118], ["O", 0.5167, 0.7094, 0.9009], ["B", 0.8864, 0.7798, 0.7122], ["O", 0.5577, 0.6304, 0.7335], ["O", 0.6961, 0.9763, 0.7582], ["O", 0.1769, 0.7926, 0.7855], ["O", 0.8012, 0.8385, 0.7066], ["O", 0.6754, 0.3444, 0.9632], ["O", 0.8606, 0.4618, 0.9], ["O", 0.163, 0.8258, 0.6367], ["B", 0.589, 0.0979, 0.8908], ["B", 0.2373, 0.5649, 0.7717], ["O", 0.4424, 0.04, 0.8864], ["O", 0.0374, 0.1284, 0.8309], ["Sc", 0.8352, 0.8394, 0.6609], ["B", 0.325, 0.9462, 0.9018], ["O", 0.1019, 0.5182, 0.7861], ["Sc", 0.4901, 0.8425, 0.6604], ["B", 0.5876, 0.5729, 0.7108], ["O", 0.191, 0.9281, 0.9007], ["O", 0.3929, 0.1284, 0.7224], ["B", 0.3381, 0.0668, 0.8225], ["O", 0.2303, 0.6132, 0.7433], ["O", 0.4901, 0.4922, 0.6359], ["O", 0.4049, 0.7584, 0.7048], ["B", 0.1578, 0.1144, 0.8373], ["Sc", 0.5076, 0.8043, 0.9352], ["O", 0.831, 0.6598, 0.9633], ["O", 0.1444, 0.1043, 0.6779], ["O", 0.37, 0.024, 0.77], ["O", 0.1958, 0.8506, 0.9649], ["Sc", 0.0371, 0.6259, 0.7465], ["B", 0.8194, 0.3416, 0.8848], ["B", 0.7325, 0.5413, 0.7998], ["B", 0.203, 0.795, 0.8152], ["B", 0.6601, 0.9405, 0.8173], ["O", 0.7632, 0.4492, 0.784], ["B", 0.4569, 0.5127, 0.6633], ["O", 0.3515, 0.6789, 0.9642], ["O", 0.8423, 0.1483, 0.9645], ["O", 0.8669, 0.6856, 0.7352], ["B", 0.2668, 0.6744, 0.7139], ["O", 0.6557, 0.4908, 0.7123], ["O", 0.5842, 0.0031, 0.8274], ["B", 0.7699, 0.0093, 0.8996], ["O", 0.6435, 0.0168, 0.9046], ["O", 0.3476, 0.6765, 0.6364], ["O", 0.8144, 0.1806, 0.6349], ["B", 0.8718, 0.794, 0.8172], ["O", 0.9758, 0.0192, 0.9646], ["O", 0.4998, 0.9946, 0.6357], ["O", 0.6617, 0.8439, 0.9647], ["O", 0.3048, 0.1808, 0.9634], ["B", 0.7846, 0.5338, 0.7252], ["B", 0.0505, 0.1634, 0.7449], ["B", 0.1154, 0.9752, 0.8846], ["O", 0.6876, 0.2085, 0.7961], ["O", 0.9978, 0.5034, 0.9643], ["B", 0.233, 0.2433, 0.949], ["O", 0.5633, 0.262, 0.7589], ["Sc", 0.4837, 0.5949, 0.8179], ["O", 0.0673, 0.3449, 0.6791], ["O", 0.6705, 0.8385, 0.6371], ["O", 0.1848, 0.0854, 0.8648], ["B", 0.0493, 0.3561, 0.8618], ["O", 0.3486, 0.4662, 0.9059], ["O", 0.9371, 0.9191, 0.8008], ["O", 0.2848, 0.143, 0.6351], ["O", 0.3417, 0.863, 0.9237], ["O", 0.2512, 0.1263, 0.8161], ["O", 0.9546, 0.1514, 0.7671], ["Sc", 0.0402, 0.6683, 0.6628], ["O", 0.6725, 0.2364, 0.8832], ["B", 0.8884, 0.0636, 0.9506], ["O", 0.2743, 0.9212, 0.83], ["B", 0.4297, 0.5826, 0.8869], ["O", 0.5696, 0.6073, 0.6813], ["B", 0.326, 0.8932, 0.9526], ["O", 0.9852, 0.8036, 0.6904], ["O", 0.0886, 0.0634, 0.742], ["B", 0.4431, 0.1384, 0.7493], ["Sc", 0.8427, 0.5031, 0.9412], ["O", 0.4185, 0.5622, 0.8578], ["O", 0.3218, 0.4477, 0.6755], ["O", 0.3476, 0.5732, 0.7856], ["O", 0.6195, 0.8047, 0.8153], ["B", 0.245, 0.8984, 0.764], ["B", 0.0188, 0.2695, 0.7043], ["O", 0.6022, 0.5075, 0.8094], ["B", 0.2266, 0.3396, 0.9009], ["O", 0.0934, 0.4222, 0.8346], ["B", 0.7532, 0.1203, 0.6915], ["O", 0.8491, 0.6867, 0.6377], ["O", 0.84, 0.7977, 0.846], ["Sc", 0.1892, 0.0197, 0.7118], ["O", 0.144, 0.6509, 0.7001], ["O", 0.8657, 0.0376, 0.9213], ["O", 0.9995, 0.5103, 0.6362], ["O", 0.1876, 0.3245, 0.9649], ["O", 0.4825, 0.1563, 0.8237], ["O", 0.7829, 0.9525, 0.8735], ["B", 0.1127, 0.5323, 0.8172], ["O", 0.6826, 0.3148, 0.6357], ["B", 0.5857, 0.1221, 0.8159], ["B", 0.1873, 0.3767, 0.6629], ["Sc", 0.614, 0.8332, 0.7257], ["O", 0.9091, 0.3065, 0.8697], ["O", 0.1753, 0.8521, 0.7383], ["O", 0.4625, 0.9755, 0.9655]]}, "structure_after_r2scan": {"lattice_angstrom": [[9.228, 5.328, 0.0], [-9.228, 5.328, 0.0], [0.0, 0.0, 45.673]], "sites_fractional": [["Si", 0.0015, 0.5011, 0.6005], ["Si", 0.1685, 0.8314, 0.6004], ["Si", 0.0041, 0.0006, 0.5985], ["Si", 0.1685, 0.3358, 0.5994], ["Si", 0.3355, 0.6677, 0.6009], ["Si", 0.3265, 0.1608, 0.6005], ["Si", 0.4997, 0.4986, 0.6002], ["Si", 0.6675, 0.832, 0.6004], ["Si", 0.5007, 0.9998, 0.5999], ["Si", 0.6694, 0.3299, 0.6], ["Si", 0.836, 0.6665, 0.6], ["Si", 0.8317, 0.1694, 0.5993], ["C", 0.1686, 0.6661, 0.5863], ["C", 0.3333, 0.9993, 0.5866], ["C", 0.1665, 0.1682, 0.5857], ["C", 0.3352, 0.5009, 0.5864], ["C", 0.5025, 0.8334, 0.5863], ["C", 0.4987, 0.3295, 0.5884], ["C", 0.6676, 0.6656, 0.5869], ["C", 0.8351, 0.0008, 0.5876], ["C", 0.6656, 0.165, 0.585], ["C", 0.8333, 0.4994, 0.5865], ["C", 0.002, 0.8334, 0.586], ["C", 0.0009, 0.3339, 0.5865], ["Si", 0.1671, 0.6666, 0.5452], ["Si", 0.3333, 0.9998, 0.5452], ["Si", 0.1666, 0.1669, 0.5446], ["Si", 0.3335, 0.5006, 0.5451], ["Si", 0.5004, 0.8331, 0.5451], ["Si", 0.4996, 0.3321, 0.5456], ["Si", 0.6665, 0.6664, 0.5452], ["Si", 0.8334, 0.0001, 0.5452], ["Si", 0.6662, 0.1662, 0.5445], ["Si", 0.8333, 0.5, 0.5452], ["Si", 0.0005, 0.8331, 0.5448], ["Si", 0.0002, 0.3338, 0.545], ["C", 0.1667, 0.5, 0.5312], ["C", 0.3333, 0.8333, 0.5312], ["C", 0.1667, 1.0, 0.5312], ["C", 0.3333, 0.3333, 0.5312], ["C", 0.5, 0.6667, 0.5312], ["C", 0.5, 0.1667, 0.5312], ["C", 0.6667, 0.5, 0.5312], ["C", 0.8333, 0.8333, 0.5312], ["C", 0.6667, 1.0, 0.5312], ["C", 0.8333, 0.3333, 0.5312], ["C", 0.0, 0.6667, 0.5312], ["C", 0.0, 0.1667, 0.5312], ["Si", 0.1667, 0.5, 0.4898], ["Si", 0.3333, 0.8333, 0.4898], ["Si", 0.1667, 1.0, 0.4898], ["Si", 0.3333, 0.3333, 0.4898], ["Si", 0.5, 0.6667, 0.4898], ["Si", 0.5, 0.1667, 0.4898], ["Si", 0.6667, 0.5, 0.4898], ["Si", 0.8333, 0.8333, 0.4898], ["Si", 0.6667, 1.0, 0.4898], ["Si", 0.8333, 0.3333, 0.4898], ["Si", 0.0, 0.6667, 0.4898], ["Si", 0.0, 0.1667, 0.4898], ["C", 0.1667, 0.6667, 0.4759], ["C", 0.3333, 0.0, 0.4759], ["C", 0.1667, 0.1667, 0.4759], ["C", 0.3333, 0.5, 0.4759], ["C", 0.5, 0.8333, 0.4759], ["C", 0.5, 0.3333, 0.4759], ["C", 0.6667, 0.6667, 0.4759], ["C", 0.8333, 0.0, 0.4759], ["C", 0.6667, 0.1667, 0.4759], ["C", 0.8333, 0.5, 0.4759], ["C", 0.0, 0.8333, 0.4759], ["C", 0.0, 0.3333, 0.4759], ["Si", 0.1667, 0.6667, 0.4346], ["Si", 0.3333, 0.0, 0.4346], ["Si", 0.1667, 0.1667, 0.4346], ["Si", 0.3333, 0.5, 0.4346], ["Si", 0.5, 0.8333, 0.4346], ["Si", 0.5, 0.3333, 0.4346], ["Si", 0.6667, 0.6667, 0.4346], ["Si", 0.8333, 0.0, 0.4346], ["Si", 0.6667, 0.1667, 0.4346], ["Si", 0.8333, 0.5, 0.4346], ["Si", 0.0, 0.8333, 0.4346], ["Si", 0.0, 0.3333, 0.4346], ["C", 1.0, 0.5, 0.421], ["C", 0.1667, 0.8333, 0.421], ["C", 0.0, 0.0, 0.421], ["C", 0.1667, 0.3333, 0.421], ["C", 0.3333, 0.6667, 0.421], ["C", 0.3333, 0.1667, 0.421], ["C", 0.5, 0.5, 0.421], ["C", 0.6667, 0.8333, 0.421], ["C", 0.5, 1.0, 0.421], ["C", 0.6667, 0.3333, 0.421], ["C", 0.8333, 0.6667, 0.421], ["C", 0.8333, 0.1667, 0.421], ["Si", 1.0, 0.5, 0.3795], ["Si", 0.1667, 0.8333, 0.3795], ["Si", 0.0, 0.0, 0.3795], ["Si", 0.1667, 0.3333, 0.3795], ["Si", 0.3333, 0.6667, 0.3795], ["Si", 0.3333, 0.1667, 0.3795], ["Si", 0.5, 0.5, 0.3795], ["Si", 0.6667, 0.8333, 0.3795], ["Si", 0.5, 1.0, 0.3795], ["Si", 0.6667, 0.3333, 0.3795], ["Si", 0.8333, 0.6667, 0.3795], ["Si", 0.8333, 0.1667, 0.3795], ["C", 0.1667, 0.6667, 0.3657], ["C", 0.3333, 0.0, 0.3657], ["C", 0.1667, 0.1667, 0.3657], ["C", 0.3333, 0.5, 0.3657], ["C", 0.5, 0.8333, 0.3657], ["C", 0.5, 0.3333, 0.3657], ["C", 0.6667, 0.6667, 0.3657], ["C", 0.8333, 0.0, 0.3657], ["C", 0.6667, 0.1667, 0.3657], ["C", 0.8333, 0.5, 0.3657], ["C", 0.0, 0.8333, 0.3657], ["C", 0.0, 0.3333, 0.3657], ["H", 0.1667, 0.6667, 0.3423], ["H", 0.3333, 0.0, 0.3423], ["H", 0.1667, 0.1667, 0.3423], ["H", 0.3333, 0.5, 0.3423], ["H", 0.5, 0.8333, 0.3423], ["H", 0.5, 0.3333, 0.3423], ["H", 0.6667, 0.6667, 0.3423], ["H", 0.8333, 0.0, 0.3423], ["H", 0.6667, 0.1667, 0.3423], ["H", 0.8333, 0.5, 0.3423], ["H", 0.0, 0.8333, 0.3423], ["H", 0.0, 0.3333, 0.3423], ["Si", 0.9984, 0.4996, 0.9987], ["Si", 0.1692, 0.8349, 0.9997], ["Si", 0.9944, 0.0005, 0.0007], ["Si", 0.1666, 0.3305, 1.0], ["Si", 0.3346, 0.6694, 0.9989], ["Si", 0.3249, 0.1681, 0.9989], ["Si", 0.5004, 0.5012, 0.007], ["Si", 0.6639, 0.8354, 0.9997], ["Si", 0.4959, 0.9982, 0.0012], ["Si", 0.6678, 0.3335, 0.9988], ["Si", 0.8326, 0.6636, 0.998], ["Si", 0.8347, 0.1633, 0.9997], ["C", 0.1666, 0.6668, 0.013], ["C", 0.3321, 0.0051, 0.0136], ["C", 0.1627, 0.165, 0.0146], ["C", 0.332, 0.5004, 0.0134], ["C", 0.4983, 0.8336, 0.0145], ["C", 0.4973, 0.3314, 0.0127], ["C", 0.6674, 0.6684, 0.0132], ["C", 0.8298, 0.9976, 0.015], ["C", 0.6665, 0.1653, 0.0124], ["C", 0.8321, 0.4992, 0.0139], ["C", 0.9998, 0.8336, 0.0118], ["C", 0.0008, 0.3331, 0.0127], ["Si", 0.1666, 0.6668, 0.0545], ["Si", 0.3325, 0.001, 0.0549], ["Si", 0.1654, 0.1657, 0.0553], ["Si", 0.3325, 0.5003, 0.0556], ["Si", 0.4997, 0.8337, 0.0552], ["Si", 0.4996, 0.3324, 0.0554], ["Si", 0.6675, 0.6674, 0.0555], ["Si", 0.8323, 0.9997, 0.0554], ["Si", 0.6674, 0.1664, 0.0545], ["Si", 0.8336, 0.4999, 0.0547], ["Si", 0.0002, 0.8329, 0.0543], ["Si", 0.9999, 0.3329, 0.0545], ["C", 0.1667, 0.5, 0.0688], ["C", 0.3333, 0.8333, 0.0688], ["C", 0.1667, 1.0, 0.0688], ["C", 0.3333, 0.3333, 0.0688], ["C", 0.5, 0.6667, 0.0688], ["C", 0.5, 0.1667, 0.0688], ["C", 0.6667, 0.5, 0.0688], ["C", 0.8333, 0.8333, 0.0688], ["C", 0.6667, 1.0, 0.0688], ["C", 0.8333, 0.3333, 0.0688], ["C", 0.0, 0.6667, 0.0688], ["C", 0.0, 0.1667, 0.0688], ["Si", 0.1667, 0.5, 0.1103], ["Si", 0.3333, 0.8333, 0.1103], ["Si", 0.1667, 1.0, 0.1103], ["Si", 0.3333, 0.3333, 0.1103], ["Si", 0.5, 0.6667, 0.1103], ["Si", 0.5, 0.1667, 0.1103], ["Si", 0.6667, 0.5, 0.1103], ["Si", 0.8333, 0.8333, 0.1103], ["Si", 0.6667, 1.0, 0.1103], ["Si", 0.8333, 0.3333, 0.1103], ["Si", 0.0, 0.6667, 0.1103], ["Si", 0.0, 0.1667, 0.1103], ["C", 0.1667, 0.6667, 0.1241], ["C", 0.3333, 0.0, 0.1241], ["C", 0.1667, 0.1667, 0.1241], ["C", 0.3333, 0.5, 0.1241], ["C", 0.5, 0.8333, 0.1241], ["C", 0.5, 0.3333, 0.1241], ["C", 0.6667, 0.6667, 0.1241], ["C", 0.8333, 0.0, 0.1241], ["C", 0.6667, 0.1667, 0.1241], ["C", 0.8333, 0.5, 0.1241], ["C", 0.0, 0.8333, 0.1241], ["C", 0.0, 0.3333, 0.1241], ["Si", 0.1667, 0.6667, 0.1654], ["Si", 0.3333, 0.0, 0.1654], ["Si", 0.1667, 0.1667, 0.1654], ["Si", 0.3333, 0.5, 0.1654], ["Si", 0.5, 0.8333, 0.1654], ["Si", 0.5, 0.3333, 0.1654], ["Si", 0.6667, 0.6667, 0.1654], ["Si", 0.8333, 0.0, 0.1654], ["Si", 0.6667, 0.1667, 0.1654], ["Si", 0.8333, 0.5, 0.1654], ["Si", 0.0, 0.8333, 0.1654], ["Si", 0.0, 0.3333, 0.1654], ["C", 1.0, 0.5, 0.179], ["C", 0.1667, 0.8333, 0.179], ["C", 0.0, 0.0, 0.179], ["C", 0.1667, 0.3333, 0.179], ["C", 0.3333, 0.6667, 0.179], ["C", 0.3333, 0.1667, 0.179], ["C", 0.5, 0.5, 0.179], ["C", 0.6667, 0.8333, 0.179], ["C", 0.5, 1.0, 0.179], ["C", 0.6667, 0.3333, 0.179], ["C", 0.8333, 0.6667, 0.179], ["C", 0.8333, 0.1667, 0.179], ["Si", 1.0, 0.5, 0.2205], ["Si", 0.1667, 0.8333, 0.2205], ["Si", 0.0, 0.0, 0.2205], ["Si", 0.1667, 0.3333, 0.2205], ["Si", 0.3333, 0.6667, 0.2205], ["Si", 0.3333, 0.1667, 0.2205], ["Si", 0.5, 0.5, 0.2205], ["Si", 0.6667, 0.8333, 0.2205], ["Si", 0.5, 1.0, 0.2205], ["Si", 0.6667, 0.3333, 0.2205], ["Si", 0.8333, 0.6667, 0.2205], ["Si", 0.8333, 0.1667, 0.2205], ["C", 0.1667, 0.6667, 0.2343], ["C", 0.3333, 0.0, 0.2343], ["C", 0.1667, 0.1667, 0.2343], ["C", 0.3333, 0.5, 0.2343], ["C", 0.5, 0.8333, 0.2343], ["C", 0.5, 0.3333, 0.2343], ["C", 0.6667, 0.6667, 0.2343], ["C", 0.8333, 0.0, 0.2343], ["C", 0.6667, 0.1667, 0.2343], ["C", 0.8333, 0.5, 0.2343], ["C", 0.0, 0.8333, 0.2343], ["C", 0.0, 0.3333, 0.2343], ["H", 0.1667, 0.6667, 0.2577], ["H", 0.3333, 0.0, 0.2577], ["H", 0.1667, 0.1667, 0.2577], ["H", 0.3333, 0.5, 0.2577], ["H", 0.5, 0.8333, 0.2577], ["H", 0.5, 0.3333, 0.2577], ["H", 0.6667, 0.6667, 0.2577], ["H", 0.8333, 0.0, 0.2577], ["H", 0.6667, 0.1667, 0.2577], ["H", 0.8333, 0.5, 0.2577], ["H", 0.0, 0.8333, 0.2577], ["H", 0.0, 0.3333, 0.2577], ["O", 0.1753, 0.3349, 0.635], ["O", 0.8822, 0.4783, 0.7387], ["O", 0.8582, 0.6391, 0.8089], ["O", 0.1685, 0.6665, 0.8269], ["O", 0.8407, 0.0142, 0.803], ["B", 0.7427, 0.2405, 0.6492], ["O", 0.733, 0.223, 0.6788], ["O", 0.117, 0.2573, 0.7266], ["O", 0.6638, 0.9777, 0.69], ["O", 0.195, 0.2216, 0.9193], ["O", 0.1132, 0.3078, 0.8781], ["B", 0.874, 0.854, 0.8729], ["O", 0.0194, 0.0013, 0.636], ["O", 0.9958, 0.8938, 0.889], ["B", 0.7029, 0.2802, 0.7833], ["O", 0.8891, 0.1635, 0.7054], ["B", 0.1584, 0.0721, 0.6512], ["B", 0.8037, 0.0866, 0.7735], ["B", 0.9715, 0.0156, 0.8096], ["O", 0.5239, 0.6927, 0.9024], ["B", 0.8913, 0.772, 0.7122], ["O", 0.5664, 0.6297, 0.7332], ["O", 0.7021, 0.9727, 0.7582], ["O", 0.2011, 0.8045, 0.7834], ["O", 0.8148, 0.8408, 0.707], ["O", 0.665, 0.3343, 0.9638], ["O", 0.8027, 0.4181, 0.9015], ["O", 0.1657, 0.8263, 0.6361], ["B", 0.6232, 0.0865, 0.8899], ["B", 0.2647, 0.5717, 0.7707], ["O", 0.4851, 0.0643, 0.8878], ["O", 0.0934, 0.1398, 0.817], ["Sc", 0.8418, 0.8276, 0.6604], ["B", 0.3596, 0.9735, 0.9021], ["O", 0.1284, 0.5262, 0.7839], ["Sc", 0.5015, 0.8452, 0.6588], ["B", 0.6004, 0.562, 0.7132], ["O", 0.2364, 0.9764, 0.8998], ["O", 0.392, 0.1993, 0.7356], ["B", 0.3856, 0.0649, 0.8236], ["O", 0.264, 0.6292, 0.7429], ["O", 0.5019, 0.4977, 0.6357], ["O", 0.421, 0.7547, 0.7018], ["B", 0.1955, 0.1221, 0.8327], ["Sc", 0.5086, 0.7944, 0.9354], ["O", 0.8244, 0.653, 0.963], ["O", 0.1461, 0.0712, 0.6804], ["O", 0.3999, 0.0337, 0.7697], ["O", 0.2008, 0.8484, 0.9638], ["Sc", 0.071, 0.6504, 0.745], ["B", 0.8329, 0.3432, 0.8826], ["B", 0.741, 0.5004, 0.8071], ["B", 0.2237, 0.7974, 0.8134], ["B", 0.6989, 0.898, 0.8122], ["O", 0.782, 0.3999, 0.799], ["B", 0.4732, 0.5008, 0.6643], ["O", 0.3493, 0.6767, 0.9638], ["O", 0.8447, 0.1439, 0.964], ["O", 0.8866, 0.6971, 0.7376], ["B", 0.2876, 0.6788, 0.7131], ["O", 0.6741, 0.4878, 0.7191], ["O", 0.6058, 0.9459, 0.8213], ["B", 0.7799, 0.9862, 0.9006], ["O", 0.65, 0.9895, 0.9051], ["O", 0.3481, 0.6769, 0.6365], ["O", 0.8165, 0.1811, 0.6349], ["B", 0.8733, 0.7531, 0.8248], ["O", 0.9816, 0.018, 0.9652], ["O", 0.505, 0.9971, 0.6354], ["O", 0.6636, 0.8397, 0.9644], ["O", 0.304, 0.1804, 0.9627], ["B", 0.804, 0.5411, 0.7322], ["B", 0.031, 0.1681, 0.7506], ["B", 0.1369, 0.9893, 0.8835], ["O", 0.721, 0.158, 0.7921], ["O", 0.9892, 0.4959, 0.9637], ["B", 0.2288, 0.2397, 0.9486], ["O", 0.6077, 0.2634, 0.7623], ["Sc", 0.4965, 0.5665, 0.8174], ["O", 0.0887, 0.3541, 0.6807], ["O", 0.6748, 0.8328, 0.6372], ["O", 0.1767, 0.0876, 0.8613], ["B", 0.0694, 0.381, 0.8597], ["O", 0.3333, 0.459, 0.904], ["O", 0.9698, 0.8892, 0.8135], ["O", 0.2863, 0.1389, 0.6361], ["O", 0.3549, 0.8724, 0.9223], ["O", 0.3212, 0.1469, 0.8196], ["O", 0.9355, 0.1969, 0.7644], ["Sc", 0.0531, 0.6677, 0.662], ["O", 0.7373, 0.1969, 0.8762], ["B", 0.8954, 0.0614, 0.9509], ["O", 0.301, 0.9185, 0.8295], ["B", 0.4344, 0.5731, 0.8866], ["O", 0.5883, 0.5808, 0.6827], ["B", 0.3323, 0.8939, 0.9519], ["O", 0.9635, 0.7624, 0.6886], ["O", 0.0558, 0.0599, 0.7562], ["B", 0.4668, 0.1693, 0.7548], ["Sc", 0.8277, 0.4898, 0.9418], ["O", 0.4372, 0.5586, 0.8574], ["O", 0.3369, 0.4332, 0.6762], ["O", 0.3714, 0.5727, 0.7848], ["O", 0.6694, 0.7642, 0.8119], ["B", 0.2669, 0.9205, 0.7634], ["B", 0.032, 0.2645, 0.7038], ["O", 0.6044, 0.4653, 0.8116], ["B", 0.2124, 0.3308, 0.8998], ["O", 0.1261, 0.4267, 0.8317], ["B", 0.7623, 0.1223, 0.6908], ["O", 0.8505, 0.681, 0.636], ["O", 0.8324, 0.7428, 0.8534], ["Sc", 0.1915, 0.0848, 0.7232], ["O", 0.1597, 0.6588, 0.7018], ["O", 0.881, 0.0345, 0.9215], ["O", 0.0021, 0.5073, 0.6359], ["O", 0.1862, 0.3229, 0.9644], ["O", 0.5326, 0.1269, 0.823], ["O", 0.7915, 0.9197, 0.876], ["B", 0.1351, 0.5351, 0.8148], ["O", 0.6845, 0.3149, 0.6357], ["B", 0.6166, 0.0726, 0.8133], ["B", 0.2034, 0.3781, 0.6633], ["Sc", 0.6294, 0.8342, 0.7251], ["O", 0.9606, 0.4046, 0.8671], ["O", 0.1908, 0.8955, 0.7385], ["O", 0.4668, 0.9747, 0.9652]]}, "definitions": "The barrier for holes is the channel's valence edge less the insulator's, and that for electrons is the insulator's conduction edge less the channel's. By our own rule, the glass's valence edge passes over one filled level for every 20 anions, which in oxides usually puts it 0.2 to 0.7 eV under the highest, and with nitrogen can put it further. Its conduction edge passes over up to as many empty levels that are spread over fewer than ten atoms.", "run_times": ["r²SCAN and HSE06 on the channel's crystal (8 atoms): 8 s on 16 vCPUs (Intel Xeon).", "melt, quench and vibrations of the glass with PET-MAD, 6 runs (125 atoms): 2,431 to 2,560 s each on 4 vCPUs (AMD EPYC).", "r²SCAN relaxation of the glass in the DFT code, 6 runs (125 atoms): 290 to 943 s each on 16 vCPUs (AMD EPYC).", "levels of the glass in the DFT code, once with HSE06 and twice with dielectric-dependent PBE0, 6 runs (125 atoms): 259 to 428 s each on 16 vCPUs (AMD EPYC, Intel Xeon).", "melt and quench of the insulator on the channel with PET-MAD, 10 runs (295 atoms): 760 to 7,579 s each on 16 vCPUs (AMD EPYC, Intel Xeon).", "r²SCAN relaxation of the stack in the DFT code, 10 runs (391 atoms): 190 to 588 s each on 16 vCPUs (AMD EPYC, Intel Xeon)."]}